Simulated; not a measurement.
{"formula": "BiSbCl6", "space_group": "P1", "property": "Mössbauer parameters", "of": {"nucleus": "121Sb"}, "method": {"name": "r²SCAN+rVV10", "program": "dft", "known_error": "In our tests its isomer shifts missed 16 measured ones by 0.5 mm/s on average, and its quadrupole couplings missed 83 measured ones of various elements, three of them Sb's, by 10% in the median."}, "notes": ["The parameters are for atoms at rest. Velocities are for the γ ray of 37.13 keV. The coupling is eQVzz, for the ground level's tabulated quadrupole moment Q of −543 mb (Stone, IAEA, INDC(NDS)-0833, 2021).", "The isomer shift is against InSb, from the density at the nucleus by a straight line that is fitted to the measured shifts of 16 sites. In our tests that line put InSb itself at +0.47 mm/s, and not at zero. How well it ranks similar crystals hasn't been tested.", "Spin–orbit coupling is left out, which can move the gradients at and beside Bi and Sb. In our tests it moved some heavy elements' by next to nothing, and Bi's in Bi₂Se₃ by over half.", "The remaining notes are on the crystal's structure and ground state.", "Without spin–orbit coupling, the gap in r²SCAN+rVV10 of a compound of Pb, Bi or Po can be far wider than the real one, as it is in PbTe and Bi₂Te₃.", "With spin–orbit coupling a gap in r²SCAN+rVV10 is usually too narrow, so it needn't be nearer the real one than the gap without."], "caution": "The crystal's structure or ground state is in some doubt; see the notes after the results.", "structure": {"cell": {"a": 5.525, "b": 5.758, "c": 8.477, "alpha": 108.88, "beta": 96.62, "gamma": 106.8}, "sites": [["Bi", "1a", 0, 0, 0], ["Sb", "1a", 0.9864, 1.0505, 0.506], ["Cl", "1a", 0.1258, 0.3788, 0.8963], ["Cl", "1a", 0.193, 0.3447, 0.3041], ["Cl", "1a", 0.5461, 1.0242, 0.9839], ["Cl", "1a", 0.411, 0.0333, 0.5504], ["Cl", "1a", 0.8416, 0.6981, 0.623], ["Cl", "1a", 0.8132, 0.7033, 0.2236]], "relaxed_in": "r²SCAN+rVV10", "starting_structure": "a calculated one from the Open Quantum Materials Database"}, "values": {"sites": {"Sb": {"isomer_shift_mm_per_s": -7.08, "quadrupole_coupling_mm_per_s": 9.37, "Vzz_1e21_V_per_m2": -21.4, "asymmetry": 0.35, "Vzz_axis": "at 43° to its shortest bond (to Cl)"}}}, "ground_state": {"method": "r²SCAN+rVV10", "program": "dft", "energy_above_hull_meV_per_atom": 47, "magnetic_order": "none"}, "notes_on_the_results": {"notes": ["By Löwdin's projections, Sb's valence shell holds 1.87 s and 2.02 p electrons, of which the p orbital along the axis of Vzz holds 0.78 electrons, and the two across it 0.62 each on average. These counts move charge from anions to cations, so they compare only between sites with like neighbours, and to about 0.03 electron. In our tests an imbalance of under 0.2 electron followed the gradient poorly. In a few test crystals an s electron was worth about −19 mm/s of shift, and a p electron +1.", "The remaining notes are on the crystal's structure and ground state.", "The crystal's relaxation moved far from the starting structure."]}, "run_times": {"this_property": ["r²SCAN+rVV10 single point with electric field gradients (8 atoms, 168 k-points): 21 s on 16 vCPUs (Intel Xeon).", "r²SCAN+rVV10 single point (8 atoms, 168 k-points): 20 s on 16 vCPUs (Intel Xeon).", "Together these used 11 vCPU-minutes."]}}